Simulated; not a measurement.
{"formula": "Sr2PtGa7", "space_group": "P-4m2", "property": "electric field gradients and quadrupole couplings", "method": {"name": "r²SCAN", "program": "dft", "known_error": "These runs use's own PAW data, which differ from the ground state's."}, "notes": ["The gradients are for atoms at rest. Vzz is the tensor's principal value of largest size. A coupling is the size of eQVzz/h, for the isotope's tabulated quadrupole moment Q (Stone, IAEA, INDC(NDS)-0833, 2021). A site's number counts its element's sites in the structure's order.", "Spin–orbit coupling is left out, which can move the gradients at and beside Pt. In our tests it moved some heavy elements' by next to nothing, and Bi's in Bi₂Se₃ by over half.", "We haven't compared a gradient at Pt with measurement, so the known error doesn't cover it."], "caution": "Some of these results are doubtful; see the notes after them.", "structure": {"cell": {"a": 4.352, "c": 10.796}, "sites": [["Sr", "2g", 0, 0.5, 0.2457], ["Pt", "1a", 0, 0, 0], ["Ga", "1b", 0.5, 0.5, 0], ["Ga", "1c", 0.5, 0.5, 0.5], ["Ga", "1d", 0, 0, 0.5], ["Ga", "2g", 0, 0.5, 0.6358], ["Ga", "2g", 0, 0.5, 0.8734]], "relaxed_in": "r²SCAN", "starting_structure": "a calculated one from the Alexandria database"}, "values": {"sites": {"Sr": {"Vzz_1e21_V_per_m2": -1.8, "asymmetry": 0.0, "isotope": "87Sr", "quadrupole_coupling_size_MHz": 13.3, "highest_NQR_line_MHz": 2.21}, "Pt": {"Vzz_1e21_V_per_m2": -8.37, "asymmetry": 0.0, "Vzz_axis": "along c"}, "Ga1": {"Vzz_1e21_V_per_m2": -5.59, "asymmetry": 0.0, "isotope": "69Ga", "quadrupole_coupling_size_MHz": 23.1, "highest_NQR_line_MHz": 11.6}, "Ga2": {"Vzz_1e21_V_per_m2": -5.77, "asymmetry": 0.0, "isotope": "69Ga", "quadrupole_coupling_size_MHz": 23.9, "highest_NQR_line_MHz": 11.9}, "Ga3": {"Vzz_1e21_V_per_m2": -5.45, "asymmetry": 0.0, "isotope": "69Ga", "quadrupole_coupling_size_MHz": 22.5, "highest_NQR_line_MHz": 11.3}, "Ga4": {"Vzz_1e21_V_per_m2": -1.42, "asymmetry": 0.01, "isotope": "69Ga", "quadrupole_coupling_size_MHz": 5.89, "highest_NQR_line_MHz": 2.94}, "Ga5": {"Vzz_1e21_V_per_m2": -3.02, "asymmetry": 0.32, "isotope": "69Ga", "quadrupole_coupling_size_MHz": 12.5, "highest_NQR_line_MHz": 6.34}}}, "ground_state": {"method": "r²SCAN", "program": "dft", "energy_above_hull_meV_per_atom": 47, "magnetic_order": "none"}, "notes_on_the_results": {"notes": ["By Löwdin's projections in the DFT code, Pt's d orbitals hold 9.04 electrons, and dxy + dx²−y² − (dxz + dyz)/2 − dz² is +0.02, with z along the axis of Vzz. These counts move charge from anions to cations, so they compare only between sites with like neighbours, and to about 0.03 electron. A positive imbalance makes Vzz more positive, but uneven p orbitals, which aren't counted, often outweigh it.", "The gradient at Pt is what is left of large parts that cancel.", "At Sr, Ga1, Ga2, Ga3, Ga4 and Ga5, a coarser mesh of k-points may change the gradient by up to a quarter, or by 0.04 × 10²¹ V/m² where it is small."]}, "run_times": {"this_property": ["r²SCAN single point with electric field gradients (10 atoms, 1,960 k-points): 1.8 min on 4 vCPUs (Intel Xeon).", "r²SCAN single point with electric field gradients on a coarser k-mesh as a check (10 atoms, 968 k-points): 1.8 min on 4 vCPUs (Intel Xeon).", "r²SCAN single point (10 atoms, 432 k-points): 38 s on 4 vCPUs (AMD EPYC).", "Together these used 17 vCPU-minutes."]}}